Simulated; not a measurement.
{"formula": "Ba3Au2", "space_group": "R-3m", "property": "optical response and colour of a metal", "method": {"name": "r²SCAN+rVV10", "program": "dft", "known_error": "In our tests on 21 metals, its reflectance near 633 nm missed the measured one by 4 percentage points in the median, but by 19 to 28 in copper, TiN and AuAl₂, and in an earlier test by 38 in VN."}, "notes": ["The spectrum is that of independent particles, without local fields or spin–orbit coupling. The free electrons' damping isn't calculated, but taken as 0.1 eV. The transitions between bands are smeared by 0.1 eV, and their lifetimes, which would smooth peaks and dips, are left out.", "A reflectance is a flat surface's at normal incidence, and the colour is that of its mirror reflection in daylight. They and ε are means over polarisations. The film is free-standing and has that mean ε, and the sunlight is AM1.5G. The sphere is far smaller than the wavelength, and a value for a range is a mean over photon energy.", "r²SCAN+rVV10 puts the filled d bands of Au too high, so any transitions from them begin too low, in a true metal by some tenths of an eV. Local fields would change ε most for light polarised perpendicular to its layers.", "The lowest plasmon is taken as the first energy at which ε₁ rises through zero with an ε₂ under 2, or under 5 if that zero is sharp. The strongest peak of energy loss can lie far higher."], "caution": "The crystal's structure or ground state is in some doubt; see the notes after the results.", "values": {"unscreened_plasma_energy_of_free_electrons_eV": 1.95, "least_unscreened_plasma_energy_over_polarisations_eV": 1.68, "polarisation_of_plasmon_and_onset": "along c", "lowest_plasmon_eV": 3.22, "interband_onset_eV": null, "width_of_clear_window_above_plasmon_eV": 0.63, "reflectance_percent": {"450 nm": 72, "550 nm": 68, "633 nm": 68, "650 nm": 68}, "permittivity_at_633_nm": {"ε1": -8.6, "ε2": 7.6}, "interband_ε2": {"0.5 eV": 37, "0.75 eV": 22, "1 eV": 29, "1.25 eV": 28, "1.5 eV": 18, "2 eV": 7.2, "3 eV": 0.84, "5 eV": 4.7}, "plasmonic_quality_−ε1/ε2_at_633_nm": 1.1, "colour_CIELAB": {"L*": 86, "a*": -2, "b*": -1, "C*": 3}, "sunlight_absorbed_by_an_opaque_piece_percent": 36, "daylight_through_a_10_nm_film_percent": 54, "width_of_hyperbolic_range_eV": 0.0, "absorption_of_a_small_sphere_in_water_um2_per_um3": {"400 to 700 nm": 68, "700 to 1350 nm": 6.2}, "mean_interband_ε2_from_800_to_2500_nm": 25}, "structure": {"cell": {"a": 4.672, "c": 34.19}, "sites": [["Ba", "3a", 0, 0, 0], ["Ba", "6c", 0, 0, 0.2246], ["Au", "6c", 0, 0, 0.3901]], "relaxed_in": "r²SCAN+rVV10", "starting_structure": "a calculated one from the Alexandria database"}, "ground_state": {"method": "r²SCAN+rVV10", "program": "dft", "energy_above_hull_meV_per_atom": 42, "magnetic_order": "none"}, "notes_on_the_results": {"notes": ["The free electrons' plasma energy is 1.95 eV (1.7 across c and 2.4 along c). The plasmon is given for light polarised along c, where the crystal conducts best. That polarisation's ε₁ first rises through zero at 0.84 eV, but with an ε₂ of 25 that is too damped to count as a plasmon. The lowest zero that is sharp, or has little loss, is the plasmon at 3.22 eV. By axis, the lowest plasmons are: 3.28 eV (a zero at 0.81 eV is too damped) across c and 3.22 eV (a zero at 0.84 eV is too damped) along c.", "Up to 8 eV, the mean ε₂ of the transitions between bands has local peaks of 33 at 1.1 eV and 5.2 at 5.2 eV. For light polarised along c, the ε₂ of the transitions between bands is already over 1 at 0.3 eV, the lowest energy that is looked at, so no onset is given. But it falls under 1 higher up. Counting only energies below 5 eV, it stays there longest from 2.83 eV, and that stretch ends at 3.85 eV. It stays under 1 from the plasmon up to 3.85 eV, which is a clear window of 0.63 eV.", "At 633 nm, depending on the polarisation, it reflects 69% across c and 65% along c, a contrast of 4 points.", "Between 0.5 and 5 eV, a small sphere of it in water absorbs with its most prominent peak at 2.72 eV, where its cross-section for each volume is 217 μm² per μm³ and ε is −3.4 + 1.2i for the polarisation that absorbs most. The sphere's plasmon needs ε₁ near −3.5 and a small ε₂.", "From 5.47 eV to 5.75 eV, ε₁ is negative for one polarisation and positive for another, and that is the widest of several such stretches. But to count as hyperbolic it has to be larger in size than ε₂ in both, and no such range is 0.05 eV wide. Within that stretch it comes nearest at 5.68 eV, where ε is −0.50 + 4.4i across c and 0.53 + 4.7i along c.", "The remaining notes are on the crystal's structure and ground state.", "The crystal lies 42 meV per atom above another structure of this formula, one from the Materials Project in space group R-3."]}, "run_times": {"this_property": ["r²SCAN+rVV10 single point with independent-particle optics (5 atoms, 392 k-points, 107 bands, k·p interpolation between the k-points): 64 s on 4 vCPUs (Intel Xeon)."]}}